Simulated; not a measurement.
{"formula": "VWMo", "space_group": "I4mm", "property": "phonon-limited electrical resistivity", "method": {"name": "Harmonic phonons and their coupling to the electrons by linear response in PBEsol, with spin–orbit coupling, and then the Boltzmann equation, whose result our own script scales to the converged plasma energy", "program": "dft", "known_error": "In our tests on 16 heavy metals it gave 0.6 to 1.3 times the measured resistivities, and typically 0.85 times."}, "notes": ["W and Mo are ordered here on sites with like surroundings, over which a real sample may mix them at random. The resistivity is the ordered model's. Scattering by disorder is left out, and can far outweigh the phonons', so the disordered alloy's may be many times higher.", "The mesh of phonons stands for a supercell 12 Å wide. The electrons' smearing of 0.4 eV, with which the phonons were calculated, can hide a weak charge-density wave. For the sums over the Fermi surface, the phonons and their coupling were interpolated onto a much denser mesh.", "The resistivity that is given without an axis is the inverse of the conductivity's mean over directions, the mean free path is a mean too, and the plasma energy a root mean square.", "In our tests on 19 superconductors, which were without spin–orbit coupling, λ in PBEsol missed the value inferred from experiment by a factor of 1.4 on average.", "It's in PBEsol since we don't run r²SCAN's linear response with spin–orbit coupling."], "caution": "Some of these results are doubtful; see the notes after them.", "values": {"resistivity_300K_microohm_cm": 4.2, "resistivity_by_axis_300K_microohm_cm": {"a": 3.9, "c": 5.0}, "resistivity_rise_300K_percent_per_K": 0.39, "resistivity_77K_microohm_cm": 0.42, "resistivity_of_8nm_wire_along_best_of_three_axes_300K_microohm_cm": 15, "current_weighted_mean_free_path_300K_nm": 22, "drude_lifetime_300K_fs": 25, "electronic_thermal_conductivity_by_wiedemann_franz_300K_W_per_m_K": 180, "plasma_energy_eV": 6.8, "plasma_energy_by_axis_eV": {"a": 7.0, "c": 6.3}, "root_mean_square_fermi_speed_1e6_m_per_s": 0.79, "states_of_both_spins_at_fermi_level_per_eV_per_atom": 0.41, "electron_phonon_coupling_lambda": 0.18, "transport_electron_phonon_coupling": 0.18, "phonon_energy_below_which_half_of_the_transport_coupling_lies_meV": 27, "phonon_energy_below_which_half_of_the_resistivity_at_77K_lies_meV": 20}, "structure": {"cell": {"a": 3.098, "c": 9.276}, "sites": [["V", "2a", 0, 0, 0], ["W", "2a", 0, 0, 0.3335], ["Mo", "2a", 0, 0, 0.6639]], "relaxed_in": "r²SCAN", "starting_structure": "a calculated one from the Open Quantum Materials Database"}, "ground_state": {"method": "r²SCAN", "program": "dft", "energy_above_hull_meV_per_atom": 0, "magnetic_order": "none"}, "notes_on_the_results": {"notes": ["The values aren't for the structure given, but for the one to which it relaxes again in PBEsol without spin–orbit coupling, where its volume is 1.7% smaller.", "In μΩ cm, the resistivity is 1207 times the transport coupling, λ_tr, over the square of the plasma energy in eV, times 0.91 for how fully 300 K excites the phonons, and times 0.97 for the rest: the current favours the states that scatter least, and the bands change within kT of the Fermi level. The rise with temperature and the value at 77 K are by Ziman's formula, which at 77 K lay 10 to 80% above the full Boltzmann equation in our tests.", "The wire is a square one along a, the best of three directions at right angles, whose walls scatter every electron diffusely. Wires in other directions may differ: in our two tests on cubic metals, they gave up to 7% more in NiAl, and about twice as much in ReO₃.", "The mean free path isn't scaled to the converged plasma energy, and its convergence with the mesh for the Fermi surface wasn't checked. With an eighth of the points on the mesh for the Fermi surface, the resistivity comes out within 1%, and the wire's differs by under 1%. The full mesh's density of states is within 3% of the converged one. The phonons' own mesh wasn't refined. At q = (0.5, 0, 0.5) in the reciprocal axes of the cell that is given, where a distortion would double the primitive cell, the phonons are merely interpolated, so an instability there could be missed."]}, "run_times": {"this_property": ["PBEsol single point (3 atoms, 243 k-points): 5 s on 4 vCPUs (Intel Xeon).", "PBEsol relaxation, 2 runs (3 atoms, 6 steps): 15 s (800 k-points) and 29 s (4,500 k-points) on 4 vCPUs (Intel Xeon).", "PBEsol+SOC DFPT electron–phonon coupling with its ground state, Boltzmann resistivity and Eliashberg equations (3 atoms, 864 k-points, 32-point q-mesh, 16,384-point fine k- and q-mesh): 61 min on 60 vCPUs (Intel Xeon).", "Together these used 61 vCPU-hours."]}}